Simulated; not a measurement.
{"formula": "Fe6Rh5Pt", "space_group": "P2/m", "property": "orbital make-up of the electronic states", "method": {"name": "r²SCAN, with Löwdin's projections of the states", "program": "our DFT code", "known_error": "In our tests on 61 crystals, our DFT code and VASP agreed within 0.05 eV on a centre and 1 point on a share nine times in ten, but another choice of orbitals often changes a share by 10 to 60% of itself, and typically moves a centre by 0.1 eV, or by 0.3 for an early metal's d and 0.7 for a metal's p."}, "notes": ["Our DFT code projects the states on free atoms' orbitals, made orthogonal by Löwdin's method, and our own script averages over energy, so counts and shares are approximate.", "A shell's centre is the mean energy of the middle 80% of its filled states, over all its element's atoms, and its marks are the means around their 10% and 90% points. Its count includes its share of the bonds, so a formally empty shell has one too.", "Energies are from the Fermi level, and states are counted down to −12 eV. A shell may have gaps between its marks, so its centre is a mean and needn't be a level. Weight in a distant band can pull a mark far out, and the centre too.", "Densities of states are of both spins, and are converged to about 5%, except beside narrow peaks and in dips. Those at the Fermi level are averaged over about 0.1 eV, so beside a steep edge they take in its tail.", "The rest of the states lies in shells that aren't named, such as most elements' outer s, or in no orbital, as between the atoms. Most metals' empty p shells aren't projected on, so their neighbours' counts and shares take in part of that weight.", "These states are calculated without spin–orbit coupling, which would split Pt 5d.", "The remaining notes are on the crystal's structure and ground state.", "r²SCAN puts the magnetic metals Cr, Fe and Co too low in energy beside many of their compounds, so one that has been made can seem unstable, most of all where that element is among its competing phases.", "The magnetic orders were compared without spin–orbit coupling, which is strong on Rh, and can change which is lowest.", "r²SCAN can give a metal moments that are too large, or that the real one lacks, and can choose the wrong order."], "values": {"filled_shells": {"Fe 3d": {"electrons_per_atom": 6.4, "centre_eV": -3.89, "lower_mark_eV": -5.8, "upper_mark_eV": -1.4}, "Rh 4d": {"electrons_per_atom": 8.4, "centre_eV": -3.19, "lower_mark_eV": -5.5, "upper_mark_eV": -1.4}, "Pt 5d": {"electrons_per_atom": 9.0, "centre_eV": -4.21, "lower_mark_eV": -6.1, "upper_mark_eV": -1.8}}, "states_at_the_fermi_level_per_eV_per_atom": 0.72, "mean_states_per_eV_per_atom_in_ranges_from_the_fermi_level": {"−1.5 to 0 eV": 0.61, "−0.3 to 0 eV": 0.66, "0 to 0.3 eV": 0.91, "0 to 1.5 eV": 1.16}, "shares_at_the_fermi_level_percent": {"Fe 3d": 68, "Rh 4d": 17, "Pt 5d": 3, "the rest": 12}, "states_at_the_fermi_level_per_eV_per_atom_of_its_element": {"Fe 3d": 0.99, "Rh 4d": 0.29, "Pt 5d": 0.3}}, "structure": {"cell": {"a": 4.306, "b": 5.869, "c": 6.648, "beta": 104.88}, "sites": [["Fe", "2i", 0, 0.248, 0], ["Fe", "4o", 0.3175, 0.2487, 0.6658], ["Rh", "1d", 0.5, 0, 0], ["Rh", "2m", 0.181, 0, 0.3354], ["Rh", "2n", 0.1854, 0.5, 0.3363], ["Pt", "1e", 0.5, 0.5, 0]], "relaxed_in": "r²SCAN", "starting_structure": "a calculated one from the Alexandria database"}, "ground_state": {"method": "r²SCAN", "program": "our DFT code", "energy_above_hull_meV_per_atom": 31, "magnetic_order": "ferromagnetic"}, "notes_on_the_results": {"notes": ["Within 1.5 eV of the Fermi level the density of states, per eV and atom and averaged over about 0.1 eV, is highest (1.36) at the lower end of that range. Within 1.5 eV of the Fermi level it is lowest (0.16) at −0.70 eV."]}, "run_times": {"this_property": ["Our DFT code, r²SCAN single point with density of states (12 atoms, 324 k-points, 1,760-point k-mesh for the density of states, spin-polarised): 84 s on 16 vCPUs (AMD EPYC)."]}}